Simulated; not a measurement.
{"formula": "HfPd9Ag2", "space_group": "P4/mmm", "property": "plasma frequency and Fermi velocity", "method": {"name": "r²SCAN", "program": "The DFT code and BoltzTraP2 26.3.1", "known_error": "In our tests on 28 metals, its plasma frequencies missed the measured ones by 13% in the median and were mostly too high, most of all in the magnets Fe and FeSn, at 1.7 and 2.6 times the measured."}, "notes": ["BoltzTraP2 interpolated the bands from 4760 irreducible k-points. The sums over the Fermi surface are at 300 K, without spin–orbit coupling. The plasma frequency is Drude's, unscreened. All electrons are taken to have one mean free path λ, which isn't calculated. Correlations that make electrons heavier are left out."], "values": {"plasma_frequency_eV": 3.98, "rms_fermi_velocity_1e5_m_per_s": 3.55, "resistivity_times_mean_free_path_1e-16_ohm_m2": 13.9, "lowest_plasma_frequency_eV": 3.97, "highest_plasma_frequency_eV": 3.99, "resistivity_times_mean_free_path_along_best_axis_1e-16_ohm_m2": 12.8, "resistivity_times_mean_free_path_along_worst_axis_1e-16_ohm_m2": 14.5}, "structure": {"cell": {"a": 3.982, "c": 11.81}, "sites": [["Hf", "1a", 0, 0, 0], ["Pd", "1c", 0.5, 0.5, 0], ["Pd", "2e", 0, 0.5, 0.5], ["Pd", "2h", 0.5, 0.5, 0.3317], ["Pd", "4i", 0, 0.5, 0.164], ["Ag", "2g", 0, 0, 0.335]], "relaxed_in": "r²SCAN", "starting_structure": "a calculated one from the Alexandria database"}, "ground_state": {"method": "r²SCAN", "program": "dft", "energy_above_hull_meV_per_atom": 28, "magnetic_order": "none"}, "notes_on_the_results": {"notes": ["The plasma frequency is 3.97 eV in the ab plane and 3.99 along c, with a root mean square of 3.98. On their own k-mesh, these sums have 0.75 states per eV and atom at the Fermi level.", "The resistivity times λ is 14.5 × 10⁻¹⁶ Ω m² in the ab plane and 12.8 along c, with a harmonic mean of 13.9."]}, "run_times": {"this_property": ["r²SCAN single point with band energies (12 atoms, 256 k-points, bands at 50 k-points): 13 s on 4 vCPUs (AMD EPYC).", "r²SCAN single point with band energies, 18 runs (12 atoms, 256 k-points): from 17 s to 42 s (both of those: bands at 680 k-points) on 16 vCPUs, summing to 8.7 min.", "BoltzTraP2, band interpolation and Boltzmann transport, 5 runs (12 atoms, 9 bands): from 4 s (50 irreducible k-points) to 26 s (1,734 irreducible k-points) on 4 vCPUs (Intel Xeon), summing to 51 s.", "BoltzTraP2, band interpolation and Boltzmann transport (12 atoms, 9 bands, 4,760 irreducible k-points): 1.8 min on 32 vCPUs (Intel Xeon).", "Together these used 3.4 vCPU-hours."]}}